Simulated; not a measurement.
{"formula": "Mn2NiCuSb2", "space_group": "R3m", "property": "magnetic moments under pressure", "method": {"name": "r²SCAN, from cells of slightly less and more volume with the shape and atoms relaxed, at 0 K", "program": "dft", "known_error": "In our tests of r²SCAN on three strongly magnetic metals, the net moment's fall with pressure was within 12% of the measured one in two of them, but three times too small in YFe₂, and in 29 crystals whose d ln m/d ln V was 1 or more, another meta-GGA found no magnetic order in half, and typically differed by a factor of two in the rest."}, "notes": ["r²SCAN can give V, Cr or Mn moments that are too large, or that the real metal lacks, and may then make it far too soft. In one test, on ten metals in which a third or more of the atoms were of those elements and had at least 1 μB, three bulk moduli were 24 to 43% below the measured ones, and the rest within 18%.", "The values leave out spin–orbit coupling.", "The remaining notes are on the crystal's structure and ground state.", "r²SCAN can give a metal moments that are too large, or that the real one lacks, and can choose the wrong order.", "r²SCAN's large moments on Mn made several metals' volumes over 5% too large in our tests."], "structure": {"cell": {"a": 4.235, "c": 20.768}, "sites": [["Mn", "3a", 0, 0, 0], ["Mn", "3a", 0, 0, 0.4942], ["Ni", "3a", 0, 0, 0.1215], ["Cu", "3a", 0, 0, 0.6224], ["Sb", "3a", 0, 0, 0.2446], ["Sb", "3a", 0, 0, 0.7493]], "relaxed_in": "r²SCAN", "starting_structure": "a calculated one from the Materials Project"}, "values": {"log_moment_slope_with_log_volume": 0.14, "hydrostatic_bulk_modulus_GPa": 100}, "ground_state": {"method": "r²SCAN", "program": "dft", "energy_above_hull_meV_per_atom": 2, "magnetic_order": "ferromagnetic"}, "notes_on_the_results": {"notes": ["With 2% less and more volume (steps of 0.02 in ln V), and the shape and atoms relaxed, in the same magnetic order, the pressure changes by +2.11 and −1.91 GPa, which is a bulk modulus of 100 GPa. Each 1% of volume changes a by 0.33% and c by 0.34%.", "The integral of the spin density's size, which is 1.60 μB per atom, changes by −0.28% when squeezed and by +0.30% when stretched, so d ln m/d ln V is 0.14. The net moment changes by −0.001 and +0.003 μB per formula unit."]}, "run_times": {"this_property": ["r²SCAN relaxation in a fixed cell, 5 runs (6 atoms, 864 k-points, spin-polarised): from 14 s (3 steps) to 46 s (4 steps) on 16 vCPUs, summing to 2.9 min."]}}